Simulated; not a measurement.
{"formula": "TiIrSb", "space_group": "F-43m", "property": "surface energy and band edges", "of": {"face": "(1 1 0)", "termination": "TiIrSb, with TiIrSb at 2.17 Å beneath it as cut"}, "method": {"name": "r²SCAN on a slab, with HSE06 for the band edges that are marked so", "program": "dft", "known_error": "In our tests on ten faces, ionisation energies were on average 0.4 eV off in HSE06 and 0.8 in r²SCAN, and up to 1.1 and 1.7 too low (MgO), and seven faces' affinities 0.3 and 0.4 eV off on average, and up to 0.9 and 1.2; the surface energy is untested."}, "notes": ["The band edges are the crystal's own, and leave out the face's states in the gap.", "The cut breaks 15.0 Ti–Sb (3.07 Å), 7.5 Ir–Sb (2.66 Å) and 7.5 Ti–Ir (2.66 Å) bonds per nm², for the two new faces together.", "The slab is bare and stoichiometric. A learned potential (PET-OMat) chose its cut and starting positions, from which r²SCAN relaxed it, with its middle held. A reconstruction may have been missed.", "The remaining notes are on the crystal's structure and ground state.", "With spin–orbit coupling a gap in r²SCAN is usually too narrow, so it needn't be nearer the real one than the gap without."], "caution": "The crystal's structure or ground state is in some doubt; see the notes after the results.", "structure": {"cell": {"a": 6.137}, "sites": [["Ti", "4a", 0, 0, 0], ["Ir", "4c", 0.25, 0.25, 0.25], ["Sb", "4b", 0.5, 0.5, 0.5]], "relaxed_in": "r²SCAN", "starting_structure": "a calculated one from the Alexandria database", "slab": {"atoms": 30, "thickness_A": 21.7, "surface_cell": {"a": 4.34, "b": 6.14, "gamma": 90.0}}}, "values": {"surface_energy_J_per_m2": 1.76, "ionisation_energy_eV": 4.55, "electron_affinity_eV": 3.48, "ionisation_energy_hse06_eV": 4.73, "electron_affinity_hse06_eV": 3.04, "gap_at_face_eV": 0.3, "filled_surface_states_above_valence_top_eV": 0.13, "empty_surface_states_below_conduction_bottom_eV": 0.64, "tensile_surface_stress_averaged_over_directions_N_per_m": 1.9, "outer_atoms_move_out_from_slab_middle_A": {"Ti": -0.16, "Ir": -0.2, "Sb": 0.23}}, "ground_state": {"method": "r²SCAN", "program": "dft", "energy_above_hull_meV_per_atom": 0, "magnetic_order": "none"}, "notes_on_the_results": {"notes": ["The band edges in HSE06 rest on its gap for the crystal, of 1.69 eV. In our tests on eight semiconductors of Ru or Ir, HSE06's gaps were 0.3 eV wider than measured on average, and r²SCAN's were the nearer in six.", "The values leave out spin–orbit coupling, which takes the crystal's gap from 1.07 to 0.94 eV, and can move both band edges.", "The remaining notes are on the crystal's structure and ground state.", "Without spin–orbit coupling, a narrow gap in r²SCAN of a compound of Sb, Te, Hg or Tl can be too wide as well as too narrow."]}, "run_times": {"this_property": ["The learned potential PET-OMat, first guess at the structure, which DFT may not use (3 atoms): 9 s on 4 vCPUs (AMD EPYC).", "The learned potential PET-OMat, screening and relaxations of candidate slabs, 3 runs (at most 128 atoms): from 25 s (1 face) to 85 s (7 faces) on 16 vCPUs (AMD EPYC), summing to 2.4 min.", "r²SCAN relaxation in a fixed cell, 9 runs (cell with vacuum): from 14 s (12 atoms, 81 k-points, 5 steps) to 46 s (42 atoms, 36 k-points, 2 steps) on 16 vCPUs (AMD EPYC), summing to 4.0 min.", "r²SCAN relaxation in a fixed cell, 2 runs (16 k-points, cell with vacuum, 5 steps): 18 s (12 atoms) and 32 s (15 atoms) on 4 vCPUs (AMD EPYC).", "r²SCAN single point, 14 runs: from 6 s (3 atoms, 175 k-points) to 59 s (6 atoms, 1,782 k-points) on 4 vCPUs (AMD EPYC), summing to 6.4 min.", "r²SCAN single point, 8 runs (cell with vacuum): from 17 s (18 atoms, 169 k-points) to 71 s (42 atoms, 81 k-points) on 16 vCPUs (AMD EPYC), summing to 4.4 min.", "r²SCAN single point with band energies (30 atoms, 35 k-points, bands at 26 k-points, cell with vacuum): 31 s on 16 vCPUs (AMD EPYC).", "r²SCAN single point with band energies, 2 runs (3 atoms, bands at 1 k-point): 4 s (6×6×6 k-mesh) and 4 s (5×5×5 k-mesh) on 4 vCPUs (AMD EPYC).", "HSE06 single point with band energies (3 atoms, 6×6×6 k-mesh, bands at 2 k-points): 10 s on 16 vCPUs (AMD EPYC).", "HSE06 single point, 4 runs (cell with vacuum): from 29 s (12 atoms, 25 k-points) to 1.9 min (30 atoms, 16 k-points) on 16 vCPUs (AMD EPYC), summing to 4.0 min.", "Together these used 4.6 vCPU-hours.", "These runs were for 4 cuts of its faces together."]}}